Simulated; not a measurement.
{"formula": "CaIrZnIn", "space_group": "C2/m", "property": "optical response and colour of a metal", "method": {"name": "r²SCAN", "program": "dft", "known_error": "In our tests on 21 metals, its reflectance near 633 nm missed the measured one by 4 percentage points in the median, but by 19 to 28 in copper, TiN and AuAl₂, and in an earlier test by 38 in VN."}, "notes": ["The spectrum is that of independent particles, without local fields or spin–orbit coupling. The free electrons' damping isn't calculated, but taken as 0.1 eV. The transitions between bands are smeared by 0.1 eV, and their lifetimes, which would smooth peaks and dips, are left out.", "A reflectance is a flat surface's at normal incidence, and the colour is that of its mirror reflection in daylight. They and ε are means over polarisations. The film is free-standing and has that mean ε, and the sunlight is AM1.5G. The sphere is far smaller than the wavelength, and a value for a range is a mean over photon energy.", "The lowest plasmon is taken as the first energy at which ε₁ rises through zero with an ε₂ under 2, or under 5 if that zero is sharp. The strongest peak of energy loss can lie far higher. Over 8 eV ε₁ often grazes zero, so the plasmon can be many eV wide, and another zero could have counted. Its energy hasn't been tested against measurement."], "structure": {"cell": {"a": 10.542, "b": 4.178, "c": 7.592, "beta": 90.6}, "sites": [["Ca", "4i", 0.0635, 0, 0.2715], ["Ir", "4i", 0.2183, 0, 0.7383], ["Zn", "4i", 0.3315, 0, 0.4434], ["In", "4i", 0.3562, 0, 0.053]], "relaxed_in": "r²SCAN", "starting_structure": "a calculated one from the Open Quantum Materials Database"}, "values": {"unscreened_plasma_energy_of_free_electrons_eV": 4.16, "least_unscreened_plasma_energy_over_polarisations_eV": 2.66, "polarisation_of_plasmon_and_onset": "in the direction in which the crystal conducts best", "lowest_plasmon_eV": 12.5, "interband_onset_eV": null, "reflectance_percent": {"450 nm": 51, "550 nm": 57, "633 nm": 56, "650 nm": 56}, "permittivity_at_633_nm": {"ε1": -5.4, "ε2": 19}, "interband_ε2": {"0.5 eV": 69, "0.75 eV": 42, "1 eV": 26, "1.25 eV": 22, "1.5 eV": 22, "2 eV": 18, "3 eV": 11, "5 eV": 4.9}, "plasmonic_quality_−ε1/ε2_at_633_nm": 0.28, "colour_CIELAB": {"L*": 80, "a*": -3, "b*": 5, "C*": 5}, "sunlight_absorbed_by_an_opaque_piece_percent": 40, "daylight_through_a_10_nm_film_percent": 29, "width_of_hyperbolic_range_eV": 0.0, "absorption_of_a_small_sphere_in_water_um2_per_um3": {"400 to 700 nm": 19, "700 to 1350 nm": 6.1}, "mean_interband_ε2_from_800_to_2500_nm": 33}, "ground_state": {"method": "r²SCAN", "program": "dft", "energy_above_hull_meV_per_atom": 49, "magnetic_order": "none"}, "notes_on_the_results": {"notes": ["The free electrons' plasma energy is 4.16 eV (4.8 at 6° from c, 4.7 along b and 2.7 nearly perpendicular to the bc plane). The plasmon is given for light polarised in the direction in which the crystal conducts best. With the transitions between bands, the lowest plasmon lies at 12.50 eV, where that polarisation's ε₁ rises through zero and ε₂, with the free electrons' part, is 0.92.", "For light polarised in the direction in which the crystal conducts best, the ε₂ of the transitions between bands is already over 1 at 0.3 eV, the lowest energy that is looked at, so no onset is given. A clear window, in which it stays under 1 just above the plasmon, is looked for only where the plasmon lies under 5 eV.", "At 633 nm, by axis, ε is −9.4 + 28i along b, −8.9 + 17i along c and 2.2 + 11i along a. Depending on the polarisation, the reflectance runs from 40 to 66%, a contrast of 26 points.", "The absorption of a small sphere of it in water has no strong, clear peak between 0.5 and 5 eV, but rises to 83 μm² per μm³ by 5 eV. The sphere's plasmon needs ε₁ near −3.5 and a small ε₂.", "From 1.75 eV to 3.17 eV, ε₁ is negative for one polarisation and positive for another, and that is the widest of several such stretches. But to count as hyperbolic it has to be larger in size than ε₂ in both, and no such range is 0.05 eV wide. Within that stretch it comes nearest at 2.76 eV, where ε is −5.7 + 8.3i along c and 4.3 + 12i along a."]}, "run_times": {"this_property": ["r²SCAN single point with independent-particle optics (8 atoms, 384 k-points, 122 bands, k·p interpolation between the k-points): 3.2 min on 4 vCPUs (AMD EPYC)."]}}